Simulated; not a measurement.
{"property": "binding energies and charge levels of a defect pair", "host": "fluorite CaF₂", "formula": "CaF2", "space_group": "Fm-3m", "defect": "O on a site of F next to a vacancy of Ca", "symbol": "O_F–v_Ca", "method": "The defects' values and the gaps are calculated by DFT, and not measured. The main ones are the hybrid HSE06's, with PBE0's and r²SCAN's beside them where those were obtained. The program is the DFT code (and for some runs version 0.2.0), a plane-wave PAW code, at 420 eV, with one mean-value k-point in each supercell. In every functional the cell is held at r²SCAN's lattice, and the host's sites and the distances between them are r²SCAN's. At each charge r²SCAN relaxed many starts in the small cell (sites, bonds made or broken, spins and random moves), and the best of those in the main cell. HSE06 then relaxed the best few at the charges that might be stable, with further starts where a carrier might settle on one atom. PBE0, whose gap is wider, relaxed HSE06's lowest states again. Charged cells have Kumagai and Oba's correction (Phys. Rev. B 89, 195205), by our own code, with the static permittivity. Band edges are the perfect crystal's in the same functional, a hybrid's from a coarse mesh plus r²SCAN's change to a fine one, and they aren't shifted to the measured gap. As a check of the size, r²SCAN's lowest structures were relaxed again in the large cell. There is no spin–orbit coupling, dispersion term or vibrational energy. Each run's spin is collinear and fixed. Open shells with no net spin were tried only on dangling bonds in a covalent crystal, or where some moments had turned over by themselves. Holes on separate anions were mostly tried only with parallel spins, so their net spin is undecided.", "known_error": "Against 60 measured levels of pairs, most of them in Si and none a deep one in an oxide, this method's HSE06 missed by 0.09 eV on average and by at most 0.42, so close levels or spins may be in the wrong order, and 14 of the 60 came out metastable or at or beyond a band's edge. Against 18 measured binding energies HSE06 missed by 0.21 eV on average and by at most 0.74, nearly always binding too strongly. Other functionals' values weren't checked against measurements. Levels in wide-gap oxides and nitrides are probably less sure, since they move with the share of exact exchange. The large cell moved about 95% of r²SCAN's levels and bindings by 0.09 eV or less, though it tends to move a layered host's further. Searching 61 defects again, with three times the random moves, found a lower state in HSE06 for 5 of them, by 0.2 to 0.5 eV, and at 7 of 183 stable charges.", "definitions": "The two parts are nearest neighbours of their kinds of site, and an interstitial lies beside its partner or on an atom beside it. A binding energy is the separate parts' energy less the pair's, so it's positive where they attract. At a fixed charge the parts share it in the cheapest way that their counted states allow, which may leave a hole (h⁺) or an electron (e⁻) to the crystal. At a given Fermi level each has its own stable charge, and electrons come and go at that level. A neutral defect is the lowest of its neutral state and its charged ones with their carriers given to the crystal, at the band's edge or self-trapped. Each charge has the lowest sites, shape and spin that were found for it, so a level may join states on unlike sites. Levels are thermodynamic. Stable charges, structures and unlabelled values are HSE06's. A level at or just beyond an edge is of a localised state, and may lie inside the real gap, above all where HSE06's is too narrow. Another functional's values are for the same charges, from its own valence band, and may lie outside its own gap. They're left out where no such state was obtained in it, or its lowest isn't counted. A state isn't counted if a carrier has over 30% of its weight spread on the far half of the atoms, so shallow, hydrogen-like levels are missing, and such a donor or acceptor shows as charged across the gap. Nor is one in which the host breaks down at an extreme charge, by joining its anions with more holes than the parts bring or by further atoms leaving their sites, though most that have a milder charge's shape do count, as do most pairs with v_O at +2. Such states weren't searched in full. A state's energy is its cell's less the perfect cell's, with its electrons exchanged at the valence band's top and no reservoir for its atoms. Its nearest atoms are in Å from its middle. An atom's moment is the spin in its share of the cell, which can be a neighbour's dangling bond's. A small v is a vacancy.", "notes_with_values_in_HSE06_unless_they_name_another_method": ["Some of these results are doubtful; see the notes after them."], "band_gap_eV": {"HSE06": 9.45, "PBE0": 10.22, "r2SCAN": 8.03}, "binding_energies": {"at_fixed_charge": [{"reaction": "O_F(+1) + v_Ca(+1) → O_F–v_Ca(+2)", "binding_eV": {"HSE06": 2.59, "r2SCAN": 2.56}}, {"reaction": "O_F(+1) + v_Ca(0) → O_F–v_Ca(+1)", "binding_eV": {"HSE06": 3.02, "PBE0": 3.02, "r2SCAN": 3.09, "r2SCAN_in_the_large_cell": 3.13}}, {"reaction": "O_F(+1) + v_Ca(-2) → O_F–v_Ca(-1)", "binding_eV": {"HSE06": 1.8, "PBE0": 1.8, "r2SCAN": 1.79, "r2SCAN_in_the_large_cell": 1.73}}, {"reaction": "O_F(0) + v_Ca(-2) → O_F–v_Ca(-2)", "binding_eV": {"HSE06": 0.25, "PBE0": 0.25, "r2SCAN": 0.23, "r2SCAN_in_the_large_cell": 0.22}}, {"reaction": "O_F(-1) + v_Ca(-2) → O_F–v_Ca(-3)", "binding_eV": {"HSE06": -1.77, "PBE0": -1.77, "r2SCAN": -1.74, "r2SCAN_in_the_large_cell": -1.7}}], "by_fermi_level_in_HSE06": [{"fermi_level": "the host's own trapped hole's", "reaction": "O_F(+2) + v_Ca(+1) + e⁻ → O_F–v_Ca(+2)", "doubt": "Undecided, since in HSE06 it would move by -0.4 eV with the rearranged states that aren't counted.", "binding_eV": {"HSE06": 2.13}}, {"fermi_level": "mid-gap", "reaction": "O_F(-1) + v_Ca(-2) → O_F–v_Ca(-2) + e⁻", "binding_eV": {"HSE06": -0.28}}, {"fermi_level": "the conduction band's bottom", "reaction": "O_F(-1) + v_Ca(-2) → O_F–v_Ca(-3)", "binding_eV": {"HSE06": -1.77}}], "between_neutral_defects_in_HSE06": {"doubt": "Undecided, since in HSE06 it would move by +2.5 eV with the rearranged states that aren't counted.", "binding_eV": {"HSE06": 0.9}, "with_their_carriers_in_the_crystal": ["O_F–v_Ca(-1)"]}, "further_apart_in_r2SCAN": {"charge": -3, "about": "Some pairings beyond nearest neighbours, on the nearest pair's kinds of site, each relaxed once at its spin, with no search. A negative energy means that it's bound more strongly.", "pairings": [{"sites_apart_Å": 4.51, "energy_above_the_nearest_pair_eV": {"r2SCAN": -0.91}}, {"sites_apart_Å": 4.51, "energy_above_the_nearest_pair_eV": {"r2SCAN": -0.89}}]}}, "stable_charges_in_HSE06": [2, 1, -1, -2, -3], "charge_transition_levels": [{"transition": "(+2/+1)", "above_valence_band_eV": {"HSE06": 0.69, "PBE0": 1.08, "r2SCAN": -0.39, "r2SCAN_in_the_large_cell": -0.38}, "below_conduction_band_in_HSE06_eV": 8.76}, {"transition": "(+1/-1)", "above_valence_band_eV": {"HSE06": 2.35, "PBE0": 2.74, "r2SCAN": 1.36, "r2SCAN_in_the_large_cell": 1.38}, "below_conduction_band_in_HSE06_eV": 7.1}, {"transition": "(-1/-2)", "above_valence_band_eV": {"HSE06": 3.73, "PBE0": 4.12, "r2SCAN": 2.53, "r2SCAN_in_the_large_cell": 2.47}, "below_conduction_band_in_HSE06_eV": 5.72}, {"transition": "(-2/-3)", "above_valence_band_eV": {"HSE06": 6.21, "PBE0": 6.63, "r2SCAN": 5.03, "r2SCAN_in_the_large_cell": 5.0}, "below_conduction_band_in_HSE06_eV": 3.24}], "parts_alone": {"O_F": {"stable_charges_in_HSE06": [2, 1, 0, -1], "charge_transition_levels": [{"transition": "(+2/+1)", "above_valence_band_eV": {"HSE06": 0.86, "PBE0": 1.25, "r2SCAN": -0.09, "r2SCAN_in_the_large_cell": -0.06}, "below_conduction_band_in_HSE06_eV": 8.59}, {"transition": "(+1/0)", "above_valence_band_eV": {"HSE06": 2.19, "PBE0": 2.58, "r2SCAN": 0.97, "r2SCAN_in_the_large_cell": 0.96}, "below_conduction_band_in_HSE06_eV": 7.27}, {"transition": "(0/-1)", "above_valence_band_eV": {"HSE06": 4.19, "PBE0": 4.6, "r2SCAN": 3.07, "r2SCAN_in_the_large_cell": 3.07}, "below_conduction_band_in_HSE06_eV": 5.26}]}, "v_Ca": {"stable_charges_in_HSE06": [1, 0, -1, -2], "charge_transition_levels": [{"transition": "(+1/0)", "above_valence_band_eV": {"HSE06": 1.12, "r2SCAN": 0.13}, "below_conduction_band_in_HSE06_eV": 8.33}, {"transition": "(0/-1)", "above_valence_band_eV": {"HSE06": 1.64, "PBE0": 2.04, "r2SCAN": 0.42, "r2SCAN_in_the_large_cell": 0.37}, "below_conduction_band_in_HSE06_eV": 7.81}, {"transition": "(-1/-2)", "above_valence_band_eV": {"HSE06": 1.84, "PBE0": 2.23, "r2SCAN": 1.0, "r2SCAN_in_the_large_cell": 0.99}, "below_conduction_band_in_HSE06_eV": 7.61}]}}, "states": [{"method": "HSE06", "charge": 2, "stable_for_fermi_levels_eV": [0.0, 0.69], "net_spin_μB": 1, "structure": "One O lies between the sites, with 2 F at 1.39 to 1.40 Å. An 8-fold site of Ca is empty, 1.03 Å from the O. A 4-fold site of F is empty, 3.17 Å from the O. The two empty sites are 2.35 Å apart. Its largest moments, in μB, are 0.49 on F and 0.49 on F.", "energy_eV": {"HSE06": 2071.544}, "of_which_Kumagai_Oba_correction_eV": 0.475, "nearest_atoms": ["O 0.45 1.11 -0.66", "F -0.63 1.30 -1.51", "F 1.52 1.33 -1.54", "F 1.57 -1.25 0.62", "F 1.76 -1.23 -1.32", "F -1.06 1.53 1.10", "F 1.97 1.63 1.12", "F -0.91 -1.24 3.44", "F -3.34 -1.22 0.98", "F -0.89 -3.71 0.97", "Ca 0.52 -2.71 2.42", "Ca -2.34 0.26 2.43", "Ca -2.33 -2.68 -0.50", "F -1.05 -1.36 -1.80", "Ca 0.46 3.04 -3.26"], "next_state_found": {"method": "HSE06", "higher_by_eV": {"HSE06": 0.2}, "net_spin_μB": 1, "structure": "One F lies between the sites, with 1 O at 1.37 Å and 4 F at 2.16 to 2.80 Å. One F lies between the sites, with 1 O at 1.39 Å, 2 F at 2.16 to 2.74 Å and 1 Ca at 2.51 Å. One O lies between the sites, with 2 F at 1.37 to 1.39 Å and 1 Ca at 2.66 Å. A 4-fold site of F is empty, 1.21 Å from the F, 2.95 Å from the F and 1.67 Å from the O. A 4-fold site of F is empty, 2.21 Å from the F, 1.43 Å from the F and 1.46 Å from the O. An 8-fold site of Ca is empty, 1.22 Å from the F, 1.64 Å from the F and 1.73 Å from the O. A 4-fold site of F is empty, 3.14 Å from the F, 1.36 Å from the F and 2.36 Å from the O. Its largest moments, in μB, are 0.58 on F and 0.41 on F."}}, {"method": "HSE06", "charge": 1, "stable_for_fermi_levels_eV": [0.69, 2.35], "net_spin_μB": 0, "structure": "One F lies between the sites, with 1 O at 1.42 Å, 3 F at 2.17 to 2.68 Å and 1 Ca at 2.43 Å. One F lies 0.30 Å from an 8-fold site of Ca, with 1 O at 1.35 Å and 6 F at 2.17 to 2.73 Å. One O lies between the sites, with 2 F at 1.35 to 1.42 Å. A 4-fold site of F is empty, 4.11 Å from the F, 2.09 Å from the F and 3.05 Å from the O. A 4-fold site of F is empty, 1.13 Å from the F, 2.63 Å from the F and 2.08 Å from the O. A 4-fold site of F is empty, 1.78 Å from the F, 2.55 Å from the F and 1.36 Å from the O.", "energy_eV": {"HSE06": 2072.236}, "of_which_Kumagai_Oba_correction_eV": 0.039, "nearest_atoms": ["F -1.08 -0.61 0.40", "F 0.76 -0.19 -0.67", "O 0.09 0.20 0.43", "F 2.04 1.35 0.97", "F -0.86 -4.03 0.87", "F 2.05 -1.70 -2.05", "F 1.86 3.52 -1.84", "F -0.82 3.53 0.83", "Ca -2.41 -0.28 2.41", "F -0.86 1.11 3.29", "F 1.89 1.09 -4.31", "F 4.33 1.11 -1.88", "Ca 0.64 -3.05 2.29", "Ca 0.38 2.52 -3.30", "Ca -2.27 2.52 -0.65", "F -3.35 1.11 0.88", "Ca -2.26 -3.07 -0.63", "F -0.88 -1.64 3.38", "Ca 3.34 2.55 -0.38", "Ca 3.33 -0.40 -3.31", "Ca 0.67 2.57 2.30", "F -3.41 -1.68 0.91", "F -0.94 1.27 -1.96", "F 1.96 -1.76 1.01", "F -0.98 -1.82 -1.99"], "next_state_found": {"method": "HSE06", "higher_by_eV": {"HSE06": 0.26}, "net_spin_μB": 0, "structure": "One F lies 0.78 Å from an 8-fold site of Ca, with 1 O at 1.35 Å and 5 F at 2.16 to 2.80 Å. One O lies between the sites, with 2 F at 1.35 to 1.44 Å. A 4-fold site of F is empty, 2.90 Å from the F and 1.82 Å from the O. A 4-fold site of F is empty, 1.64 Å from the F and 2.05 Å from the O. The two empty sites are 3.85 Å apart. Those two atoms are 1.35 Å apart."}}, {"method": "HSE06", "charge": -1, "stable_for_fermi_levels_eV": [2.35, 3.73], "net_spin_μB": 0, "structure": "One F lies between the sites, with 1 O at 1.44 Å, 1 Ca at 2.42 Å and 6 F at 2.97 to 3.12 Å. One O lies on a 4-fold site of F, with 1 F at 1.44 Å and 3 Ca at 2.34 to 2.37 Å. A 4-fold site of F is empty, 1.41 Å from the F and 2.72 Å from the O. An 8-fold site of Ca is empty, 1.53 Å from the F and 2.40 Å from the O. The two empty sites are 2.36 Å apart. Those two atoms are 1.44 Å apart.", "energy_eV": {"HSE06": 2076.937}, "of_which_Kumagai_Oba_correction_eV": 0.407, "nearest_atoms": ["F 0.13 0.00 0.12", "O 0.44 1.36 0.44", "Ca 1.84 0.11 1.83", "Ca 1.75 2.69 -1.02", "Ca -1.03 2.68 1.75", "F 0.40 -3.79 0.41", "Ca -1.09 -2.77 1.82", "Ca 1.82 -2.76 -1.08", "F 0.42 -1.38 2.89", "F 2.92 -1.36 0.40", "F -2.40 -1.51 0.55", "F 0.54 -1.52 -2.40", "F -2.45 -1.49 -2.47", "F -2.46 1.51 -2.45", "F -2.51 1.50 0.55", "F 0.41 3.99 0.42", "F 0.55 1.51 -2.50", "F 0.41 1.36 3.18", "F 3.20 1.38 0.42"], "next_state_found": {"method": "HSE06", "higher_by_eV": {"HSE06": 0.04}, "net_spin_μB": 2, "structure": "One O lies between the sites, with 3 F at 2.40 to 2.43 Å and 1 Ca at 3.06 Å. A 4-fold site of F is empty, 1.22 Å from the O. An 8-fold site of Ca is empty, 1.13 Å from the O. The two empty sites are 2.35 Å apart. Its largest moments, in μB, are 1.86 on O."}}, {"method": "HSE06", "charge": -2, "stable_for_fermi_levels_eV": [3.73, 6.21], "net_spin_μB": 1, "structure": "One O lies on a 4-fold site of F, with 3 Ca at 2.30 to 2.31 Å and 6 F at 2.70 to 2.96 Å. An 8-fold site of Ca is empty, 2.49 Å from the O. Its largest moments, in μB, are 0.97 on O.", "energy_eV": {"HSE06": 2080.669}, "of_which_Kumagai_Oba_correction_eV": 1.302, "nearest_atoms": ["O -0.72 0.72 -0.71", "Ca -1.98 1.97 0.75", "Ca 0.76 1.97 -1.97", "Ca -1.97 -0.76 -1.96", "F 2.21 0.77 2.21", "F 2.22 -2.23 2.20", "F -0.78 -2.21 2.22", "F -0.78 -2.23 -0.78", "F 2.23 -2.22 -0.79", "F 2.24 0.77 -0.79", "F -0.79 0.78 2.24", "F -0.65 0.65 -3.41", "F -0.65 3.42 -0.66", "F -3.43 0.65 -0.64"]}, {"method": "HSE06", "charge": -3, "stable_for_fermi_levels_eV": [6.21, 9.45], "net_spin_μB": 0, "structure": "One O lies 0.34 Å from a 4-fold site of F, with 3 Ca at 2.09 Å. An 8-fold site of Ca is empty, 2.69 Å from the O.", "energy_eV": {"HSE06": 2086.879}, "of_which_Kumagai_Oba_correction_eV": 2.696, "nearest_atoms": ["O -0.78 0.78 0.78", "Ca 0.68 1.83 1.83", "Ca -1.84 -0.68 1.84", "Ca -1.84 1.84 -0.68", "F -0.72 -2.27 -2.27", "F 2.28 -2.27 -2.27", "F 2.28 -2.29 0.72", "F 2.29 0.72 -2.29", "F 2.35 0.72 0.72", "F -0.73 -2.34 0.74", "F -0.73 0.74 -2.34", "F -3.52 0.58 0.58", "F -0.57 3.52 0.57", "F -0.57 0.57 3.52"], "next_state_found": {"method": "HSE06", "higher_by_eV": {"HSE06": 0.38}, "net_spin_μB": 0, "structure": "One F lies between the sites, with 5 Ca at 2.45 to 2.54 Å and 7 F at 2.46 to 2.66 Å. One O lies on a 4-fold site of F, with 4 Ca at 2.20 to 2.28 Å. A 4-fold site of F is empty, 4.64 Å from the F and 2.55 Å from the O. An 8-fold site of Ca is empty, 2.86 Å from the F and 4.35 Å from the O. The two empty sites are 2.36 Å apart. Those two atoms are 5.91 Å apart."}}], "search": {"charges_tried": [-5, -4, -3, -2, -1, 0, 1, 2, 3], "r2SCAN_relaxations_in_the_small_cell": 593, "r2SCAN_relaxations_in_the_main_cell": 71, "HSE06_relaxations": 36}, "host_crystal": {"lattice": "relaxed in r²SCAN", "primitive_cell_Å": ["2.7193 -2.7193 0.0000", "-2.7193 0.0000 -2.7193", "2.7193 2.7193 0.0000"], "atoms_Å": ["Ca 0.0000 0.0000 0.0000", "F 1.3596 -1.3596 -1.3596", "F 1.3596 1.3596 -1.3596"], "static_permittivity_in_r2SCAN_xx_yy_zz": [7.2, 7.2, 7.2], "supercells": {"small": {"atoms": 72, "nearest_image_Å": 10.2}, "main": {"atoms": 120, "nearest_image_Å": 12.8, "matrix": [[-4, -3, -1], [-2, 2, 1], [-2, -3, -4]], "k_point": [0.23, -0.23, 0.25]}, "large": {"atoms": 240, "nearest_image_Å": 16.3}}}, "notes_on_the_results": {"notes_with_values_in_HSE06_unless_they_name_another_method": ["O_F–v_Ca(+1) is metastable: in HSE06 the same atoms are 0.16 eV lower as another defect, which isn't counted and wasn't itself searched. There: One O lies 0.69 Å from an 8-fold site of Ca, with 2 F at 1.39 Å. A 4-fold site of F is empty, 2.96 Å from the O.", "O_F–v_Ca(+1) has more of the host's atoms off their sites than at -3, so its further carriers may be held by the rearranged host as much as by the defect.", "O_F–v_Ca(-1) has another spin within 0.1 eV, so its spin is undecided.", "O_F–v_Ca(-1) has more of the host's atoms off their sites than at -3, so its further carriers may be held by the rearranged host as much as by the defect.", "O_F–v_Ca(-3) has a charge correction of 2.7 eV, so its energy is less sure.", "In HSE06, for Fermi levels from 1.96 to 2.91 eV, the atoms of O_F–v_Ca are lowest at the charge 0, by up to 0.56 eV, with an atom on or near another's site. That is taken as another defect and isn't counted, so the charges that are given as stable there are only metastable. There: One O lies 0.85 Å from an 8-fold site of Ca, with 1 F at 1.37 Å. A 4-fold site of F is empty, 1.51 Å from the O. Its largest moments, in μB, are 0.84 on O.", "O_F(+2) has more of the host's atoms off their sites than at -1, so its further carriers may be held by the rearranged host as much as by the defect.", "O_F(+1) has more of the host's atoms off their sites than at -1, so its further carriers may be held by the rearranged host as much as by the defect.", "v_Ca(+1) has more of the host's atoms off their sites than at -2, so its further carriers may be held by the rearranged host as much as by the defect.", "v_Ca(+1) wasn't searched in full, and its shape wasn't carried to further charges or to pairs, so a pair's binding against it may be too weak.", "v_Ca(0) has more of the host's atoms off their sites than at -2, so its further carriers may be held by the rearranged host as much as by the defect.", "v_Ca(+2) has a state in which atoms of the host have joined or left their sites to take the further holes, which isn't counted. It would lie under the less positive charges for a Fermi level below 0.76 eV.", "In HSE06 the host traps a hole by itself, 0.40 eV from the band's edge, so a further one that a defect holds no more than 0.05 eV deeper isn't counted."]}, "run_times": ["search of many r²SCAN relaxations, four at a time, in the small cell, 13 runs (71 to 72 atoms): 772 to 3,660 s each on 16 vCPUs (AMD EPYC).", "r²SCAN relaxation, in the main cell, 74 runs: 36 to 347 s each on 8 vCPUs (AMD EPYC, Intel Xeon).", "HSE06 band edges, in the primitive cell (3 atoms): 7 s on 32 vCPUs (AMD EPYC).", "r²SCAN band edges, in the primitive cell, 2 runs (3 atoms): 5 to 17 s each on 32 vCPUs (AMD EPYC).", "HSE06 relaxation, in the main cell, 35 runs: 5 to 29 s each on one H100.", "HSE06 relaxation, in the main cell, which ended unfinished: 22 s on one H100.", "r²SCAN relaxation, in the large cell, 7 runs: 4 to 9 s each on one H100.", "PBE0 relaxation, in the main cell, 7 runs: 5 to 8 s each on one H100.", "PBE0 band edges, in the primitive cell (3 atoms): 6 s on 32 vCPUs (AMD EPYC)."]}